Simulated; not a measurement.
{"formula": "Tl3TeBr7", "space_group": "Cm", "property": "orbital make-up of the electronic states", "method": {"name": "r²SCAN+rVV10, with Löwdin's projections of the states", "program": "our DFT code", "known_error": "In our tests on 61 crystals, our DFT code and VASP agreed within 0.05 eV on a centre and 1 point on a share nine times in ten, but another choice of orbitals often changes a share by 10 to 60% of itself, and typically moves a centre by 0.1 eV, or by 0.3 for an early metal's d and 0.7 for a metal's p."}, "notes": ["Our DFT code projects the states on free atoms' orbitals, made orthogonal by Löwdin's method, and our own script averages over energy, so counts and shares are approximate.", "A shell's centre is the mean energy of the middle 80% of its filled states, over all its element's atoms, and its marks are the means around their 10% and 90% points. Its count includes its share of the bonds, so a formally empty shell has one too.", "Energies are from the valence-band top, and states are counted down to −17 eV. A shell may have gaps between its marks, so its centre is a mean and needn't be a level. Weight in a distant band can pull a mark far out, and the centre too.", "The shares of the highest filled and the lowest empty state are means over any states that are degenerate with them. Those within 0.3 eV can differ, since a flatter band nearby can outweigh that state.", "The rest of the states lies in shells that aren't named, such as most elements' outer s, or in no orbital, as between the atoms.", "These states are calculated without spin–orbit coupling, which would split Br 4p, Te 5p and Tl 6p.", "The remaining notes are on the crystal's structure and ground state.", "Without spin–orbit coupling, the gap in r²SCAN+rVV10 of a halide of Tl or Pb is typically about 10% too narrow.", "With spin–orbit coupling a gap in r²SCAN+rVV10 is usually too narrow, so it needn't be nearer the real one than the gap without."], "caution": "The crystal's structure or ground state is in some doubt; see the notes after the results.", "values": {"filled_shells": {"Tl 6s": {"electrons_per_atom": 1.9, "centre_eV": -3.47, "lower_mark_eV": -5.0, "upper_mark_eV": -0.3}, "Tl 6p": {"electrons_per_atom": 0.8, "centre_eV": null, "lower_mark_eV": null, "upper_mark_eV": -0.7}, "Te 5s": {"electrons_per_atom": 2.0, "centre_eV": -11.11, "lower_mark_eV": -15.3, "upper_mark_eV": -2.4}, "Te 5p": {"electrons_per_atom": 2.8, "centre_eV": null, "lower_mark_eV": null, "upper_mark_eV": -3.8}, "Br 4p": {"electrons_per_atom": 5.3, "centre_eV": -1.72, "lower_mark_eV": -4.2, "upper_mark_eV": -0.5}}, "shares_within_0.3_eV_of_the_valence_band_top_percent": {"Br 4p": 71, "Tl 6s": 21, "Tl 6p": 4, "Te 5s": 2, "the rest": 1}, "shares_within_0.3_eV_of_the_conduction_band_bottom_percent": {"Te 5p": 44, "Br 4p": 30, "Tl 6p": 18, "Tl 6s": 1, "the rest": 8}, "shares_of_the_highest_filled_state_percent": {"Br 4p": 60, "Tl 6s": 34, "Tl 6p": 5, "the rest": 1}, "shares_of_the_lowest_empty_state_percent": {"Te 5p": 43, "Br 4p": 25, "Tl 6p": 23, "the rest": 8}}, "structure": {"cell": {"a": 11.548, "b": 9.513, "c": 8.696, "beta": 123.51}, "sites": [["Tl", "2a", 0, 0, 0], ["Tl", "4b", 0.0141, 0.3002, 0.5669], ["Te", "2a", 0.5072, 0, 0.059], ["Br", "2a", 0.3229, 0, 0.1587], ["Br", "2a", 0.7025, 0, 0.9747], ["Br", "2a", 0.9913, 0, 0.636], ["Br", "4b", 0.1478, 0.2884, 0.3034], ["Br", "4b", 0.353, 0.1959, 0.7912]], "relaxed_in": "r²SCAN+rVV10", "starting_structure": "a calculated one from the Alexandria database"}, "ground_state": {"method": "r²SCAN+rVV10", "program": "our DFT code", "energy_above_hull_meV_per_atom": 73, "magnetic_order": "none"}, "notes_on_the_results": {"notes": ["Part of Tl 6p lies far down, among the s bands, which pull its lower mark down to −14.3 eV, and can pull its centre too, which comes out at −4.06 eV, so neither is given as a value.", "Part of Te 5p lies far down, among the s bands, which pull its lower mark down to −11.5 eV, and can pull its centre too, which comes out at −5.02 eV, so neither is given as a value.", "The remaining notes are on the crystal's structure and ground state.", "The crystal's relaxation moved far from the starting structure."]}, "run_times": {"this_property": ["Our DFT code, r²SCAN+rVV10 single point with density of states (11 atoms, 4×4×4 k-mesh, 8×8×8 k-mesh for the density of states): 56 s on 16 vCPUs (Intel Xeon)."]}}